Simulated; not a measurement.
{"property": "core-level binding energies and their shifts (XPS)", "surface": "hydroxylated rutile SnO₂(110), with 4.7 terminal OH and 4.7 bridging OH per nm²", "species": "What this step leaves on the surface.", "step": "Later ligand exchange, on hydroxylated rutile SnO₂(110), with 4.7 terminal OH and 4.7 bridging OH per nm²: first ZnEt₂ binds at O–H and loses Et as C₂H₆; and in this step the grafted group loses Et as C₂H₆ to another O–H", "equation": "O–H* + O–ZnEt* → (O)₂Zn* + C₂H₆", "notation": "A star marks what is bound to the surface. The atoms before a grafted atom count the surface's hydrogens that its ligands have taken, and it may be bonded to more. Et is ethyl.", "molecules": ["ZnEt₂, diethylzinc (DEZ)", "C₂H₆, ethane"], "structure_from": "r²SCAN+rVV10 in our DFT code relaxed it, after a search with a learned potential. In that functional the step's energy is +0.48 eV, where a negative one is downhill. That doesn't show that the step occurs, and the product may have lower forms.", "series": ["Core levels after a step on several surfaces: first ZnEt₂ binds at X–H and loses Et as C₂H₆; and in this step the grafted group loses Et as C₂H₆ to another X–H, changing the surface", "Core levels after a step on hydroxylated rutile SnO₂(110), with 4.7 terminal OH and 4.7 bridging OH per nm²: ZnEt₂ loses one Et after another, the first as it arrives from the gas, changing the number of ligands already lost"], "slab": "The slab was cut from the bulk crystal, with 4 trilayers, of which the lowest 2 are held. Water was split on it, at places that were sought with the learned potential PET-MAD and ranked in r²SCAN+rVV10. Its back has the same ending, which is held too. Here its cell has 108 O, 48 Sn, 22 H and Zn in all, on 1.29 nm², which makes 0.78 of the added species per nm². Binding on this face changes with the number of layers. On the bare slab, split water is bound about 0.1 eV (6%) more weakly than with five or six.", "definition": "A binding energy is the energy that takes one electron out of that atom's core shell, with the other electrons relaxed and the nuclei held, as in the main line of an X-ray photoelectron spectrum (XPS). It counts from the clean face's vacuum level, with the substrate's own lines held where they are on the clean face, as spectra are aligned in practice. A measured spectrum counts from the sample's Fermi level, and so lies several eV lower, so it's the distances between the lines here, the substrate's included, that compare with one. A shift is this line less the other, so that a positive one is a higher binding energy. Its initial-state part is the change in the depth of the shell's Kohn–Sham level without a hole, and its final-state part is the rest, which is negative where the hole is better screened. Satellites, multiplets and vibrations are left out.", "method": "Plane-wave PAW DFT in VASP 6.6.1, in r²SCAN, HSE06 and PBEsol, all on that one structure, with a cutoff of 450 eV, real-space projectors, Gaussian smearing of 0.05 eV, the Γ point, and the Coulomb kernel cut off across the vacuum. The PAW files are O, Sn_d, H and Zn. Each energy is the difference of two self-consistent total energies, with and without the hole (ΔSCF). The hole is spherical and has no spin, and the rest of the core is frozen. The runs have no spin. The electron leaves the slab. Our own classical correction turns the thin slab, with a hole in every cell, into a thick solid with one hole. It treats the hole as a charge in a layered dielectric (after Komsa and Pasquarello, Phys. Rev. Lett. 110, 095505, 2013), whose permittivity is the slab's own answer to a field in r²SCAN. With a hole the bands' fillings are held, with few or no empty bands, so VASP's warnings of too few bands and of their order are expected. The energy is minimised until a step gains under 3 meV, or for at most 16 steps (twice, if those still gain over 30), in PBEsol from the ground state's orbitals, and then in each other functional from the last one's. That aims at the state which grows out of the ground state, though where the hole pulls an empty level down, electrons can drift into it. Charges are Bader's, from critic2, and count the hole's own. They're only a rough guide to a shift, since a hole makes its atom's basin swell, and the border between two atoms of one element moves easily. So a species' gain of Bader electrons overstates what the hole draws from the slab, most of all where its atom is bonded to the surface. A bond here is a distance within about 0.4 Å of the sum of two covalent radii.", "scale": "The calculation gives only differences, so each functional is made to match one measured line of each element, which no shift depends on: Zn 2p3/2 at 1021.8 eV from the Fermi level in zinc (as given by the X-Ray Data Booklet), with HSE06 made to match r²SCAN on ZnMe2 gas instead; O 1s at 539.9 eV in H2O gas (as given by Ozaki et al., 2016); Sn 3d5/2 at 484.9 eV from the Fermi level in white tin (as given by the X-Ray Data Booklet), with HSE06 made to match r²SCAN on SnMe4 gas instead. ", "known_errors": "Our lab check was on OH, water and small molecules on oxides, half of them on TiO₂. r²SCAN missed 14 measured shifts between two lines of one element in one sample by 0.30 eV on average, or 11% of their mean size (HSE06 by 0.31 eV and PBEsol by 0.29 eV), and by 1.1 at most, and had the right sign in 14 of the 14 of 0.2 eV or more. It missed 4 distances between lines of unlike elements by 0.34 eV on average, or 0.16% (HSE06 by 0.26 eV and PBEsol by 0.53 eV), and by 0.5 at most. That met our own marks. It had no case like this one, with such a species on this sort of substrate, so these values' errors may be larger. The scale of Zn and Sn is set in a metallic crystal, and carries over to other materials less well. On such scales r²SCAN's binding energies of gases were off from measurements by -0.1 to +0.1 eV for Sn, -1.2 to -0.3 eV for Ti, -1.1 to -0.3 eV for Cr, +0.3 to +0.4 eV for Fe and +0.2 to +0.9 eV for Co (at most 0.3%), and no other element was tested. A distance between such a line and another element's has that error too, and shifts between like compounds should be surer. On the molecules by which we chose the PAW files, r²SCAN's shifts differed on average from those of all-electron PySCF, whose whole core relaxes, by 0.14 eV for Zn (6%; 3 molecules; 0.29 eV in the final-state part alone), 0.03 eV for O (2%; 8 molecules; 0.05 eV in the final-state part alone) and 0.03 eV for Sn (1%; 5 molecules; 0.17 eV in the final-state part alone). In tests on a few insulators and semiconductors, a line moved by 0.03 eV on average and 0.16 at most with the holes twice as far apart, at the same coverage (21 holes, in PBEsol); by 0.03 eV on average and 0.10 at most with a thicker slab (9 holes, in PBEsol); by 0.01 eV on average and 0.08 at most with a finer k-mesh (15 holes, in PBEsol); by 0.03 eV on average and 0.13 at most with a cutoff of 600 eV and exact projectors (9 holes, in r²SCAN). Between our thin slabs of one compound, the distance of the substrate's own lines from each other varies by up to about 0.4 eV (0.7 in SrTiO₃). No shift of a surface species from a free molecule was checked against measurements, and such a one also has the error of the face's vacuum level. The lines are for this coverage, and include the field of the species in the other cells. In three PBEsol tests outside metals, a quarter of the coverage moved a line by 0.14 to 0.37 eV, or 14 to 27% of the species' change to the vacuum level. A line also depends on its structure: bonds 0.02 Å shorter moved one molecule's Hf 4f by 0.22 eV.", "substrate": {"about": "Its own lines are of a hole on one atom near the clean slab's middle, which is only 7 Å under its outermost atoms, moved by their initial-state shifts to the mean of that element's atoms there.", "binding_energy_eV": {"Sn 3d5/2": {"r²SCAN": 492.1, "HSE06": 492.29, "PBEsol": 491.76}, "O 1s": {"r²SCAN": 536.0, "HSE06": 536.03, "PBEsol": 535.94}}, "electronic_permittivity_in_the_slab's_middle_in_r²SCAN": 3.9, "change_of_the_vacuum_level_from_the_clean_face's_in_r²SCAN_eV": -0.38}, "lines": [{"line": "Zn 2p3/2", "atom": "Zn1", "which_is": "Zn, bonded to 5 O and Sn of the surface", "atoms_like_it_with_itself": 1, "bond_lengths_ang": {"surface O": [2.02, 2.04, 2.13, 2.15, 2.17], "surface Sn": [2.73]}, "height_over_the_clean_face's_outermost_heavy_atom_ang": 0.0, "binding_energy_eV": {"r²SCAN": 1027.86, "HSE06": 1028.06, "PBEsol": 1027.57}, "shifts": [{"from": "free ZnEt2's Zn bonded to 2 C", "eV": {"r²SCAN": -0.55, "HSE06": -0.35, "PBEsol": -0.79}, "initial-state_part_in_r²SCAN_eV": -0.19, "final-state_part_in_r²SCAN_eV": -0.36}], "in_r²SCAN": {"bader_charge_without_and_with_the_hole_e": [1.36, 1.93], "species'_gain_of_bader_electrons_with_the_hole": 0.43, "correction_for_the_hole's_images_already_included_eV": 2.98}}, {"line": "O 1s", "atom": "O2", "which_is": "surface O bonded to H and Sn, and to Zn of the species", "atoms_like_it_with_itself": 2, "bond_lengths_ang": {"H": [0.97], "Sn": [2.08], "species Zn": [2.02]}, "height_over_the_clean_face's_outermost_heavy_atom_ang": 0.1, "binding_energy_eV": {"r²SCAN": 537.31, "HSE06": 537.33, "PBEsol": 537.18}, "shifts": [{"from": "the substrate's own line", "eV": {"r²SCAN": 1.31, "HSE06": 1.3, "PBEsol": 1.24}, "initial-state_part_in_r²SCAN_eV": 0.27, "final-state_part_in_r²SCAN_eV": 1.04}], "in_r²SCAN": {"bader_charge_without_and_with_the_hole_e": [-1.26, -0.83], "range_of_the_like_atoms'_initial-state_shifts_from_this_one_eV": [0.0, 0.16], "correction_for_the_hole's_images_already_included_eV": 3.01}}, {"line": "Sn 3d5/2", "atom": "Sn3", "which_is": "surface Sn bonded to 6 O, and to Zn of the species", "atoms_like_it_with_itself": 1, "bond_lengths_ang": {"O": [2.03, 2.03, 2.03, 2.04, 2.05, 2.19], "species Zn": [2.73]}, "height_over_the_clean_face's_outermost_heavy_atom_ang": -2.1, "binding_energy_eV": {"r²SCAN": 491.95, "HSE06": 492.11, "PBEsol": 491.63}, "shifts": [{"from": "the substrate's own line", "eV": {"r²SCAN": -0.15, "HSE06": -0.17, "PBEsol": -0.13}, "initial-state_part_in_r²SCAN_eV": -0.3, "final-state_part_in_r²SCAN_eV": 0.15}], "in_r²SCAN": {"bader_charge_without_and_with_the_hole_e": [2.53, 2.85], "correction_for_the_hole's_images_already_included_eV": 2.84}}, {"line": "O 1s", "atom": "O4", "which_is": "surface O bonded to 3 Sn, and to Zn of the species", "atoms_like_it_with_itself": 1, "bond_lengths_ang": {"Sn": [2.08, 2.08, 2.19], "species Zn": [2.17]}, "height_over_the_clean_face's_outermost_heavy_atom_ang": -2.1, "binding_energy_eV": {"r²SCAN": 536.13, "HSE06": 536.17, "PBEsol": 536.09}, "shifts": [{"from": "the substrate's own line", "eV": {"r²SCAN": 0.13, "HSE06": 0.14, "PBEsol": 0.15}, "initial-state_part_in_r²SCAN_eV": 0.04, "final-state_part_in_r²SCAN_eV": 0.09}], "in_r²SCAN": {"bader_charge_without_and_with_the_hole_e": [-1.31, -0.82], "correction_for_the_hole's_images_already_included_eV": 2.85}}, {"line": "O 1s", "atom": "O5", "which_is": "surface O bonded to 2 Sn, and to Zn of the species", "atoms_like_it_with_itself": 2, "bond_lengths_ang": {"Sn": [2.04, 2.06], "species Zn": [2.15]}, "height_over_the_clean_face's_outermost_heavy_atom_ang": -0.7, "binding_energy_eV": {"r²SCAN": 535.44, "HSE06": 535.47, "PBEsol": 535.46}, "shifts": [{"from": "the substrate's own line", "eV": {"r²SCAN": -0.56, "HSE06": -0.57, "PBEsol": -0.48}, "initial-state_part_in_r²SCAN_eV": -0.59, "final-state_part_in_r²SCAN_eV": 0.03}], "in_r²SCAN": {"bader_charge_without_and_with_the_hole_e": [-1.26, -0.78], "correction_for_the_hole's_images_already_included_eV": 2.9}}], "agreement_of_the_functionals": {"shifts_whose_sign_they_agree_on": 5, "shifts_whose_sign_they_disagree_on": 0, "their_mean_span": "0.13 eV, or 24% of the shifts' mean size"}, "clean_face's_top_atoms'_binding_energies_in_r²SCAN_eV": ["O bonded to H and Sn, 0.0 Å deep: 536.67", "Sn bonded to 6 O, 2.0 Å deep: 492.19", "O bonded to H and 2 Sn, 0.7 Å deep: 537.29", "O bonded to 3 Sn, 1.8 Å deep: 536.32", "O bonded to 3 Sn, 2.2 Å deep: 536.01", "O bonded to 3 Sn, 3.3 Å deep: 536.24"], "structure": {"about": "In Å, with z along the outward normal. The atoms with lines are numbered, and the rest of the species and the slab's nearest atoms follow.", "cell_ang": [[11.709, 0.0, 0.0], [4.018, 10.997, 0.0], [0.0, 0.0, 25.0]], "atoms": ["Zn1 0.00 0.00 0.00", "O2 -0.34 -1.99 0.07", "Sn3 -0.97 1.43 -2.12", "O4 0.28 -0.37 -2.11", "O5 0.39 1.99 -0.70", "H -1.18 -2.34 0.42", "O 0.37 2.35 -3.34", "O -2.29 0.49 -3.34", "O -2.12 3.08 -1.87", "O 2.01 -0.33 0.09", "O -1.98 0.36 -0.70", "Sn 1.66 3.09 -1.89", "Sn 2.35 -0.51 -1.98", "Sn -0.28 -2.37 -1.98", "H 2.17 -1.20 0.49", "O 1.79 -2.51 -1.83", "O -0.21 -2.44 -4.02", "O 2.41 -0.61 -4.02", "O 2.89 1.45 -2.11", "O -2.32 -2.19 -2.12", "O 0.54 4.83 -1.76", "O -0.84 -4.35 -1.80", "Sn -3.43 -0.47 -1.90", "O -0.13 0.23 -5.27", "O -3.14 -3.67 0.02", "O 3.12 3.93 -0.62", "Sn 1.04 -1.45 -5.32", "O -1.63 2.37 -5.40", "H 3.66 3.20 -0.21"]}, "run_times": ["the ground state of a slab in VASP, in PBEsol and then r²SCAN and then HSE06, with its answer to a field (179 atoms): 5,506 s on 16 vCPUs (Intel Xeon).", "a core hole of a slab in VASP, in PBEsol and then r²SCAN and then HSE06, 5 runs (179 atoms): 2,237 to 3,919 s each on 16 vCPUs (AMD EPYC, Intel Xeon)."]}